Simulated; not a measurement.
{"formula": "NiPS", "space_group": "P2_13", "property": "surface energy and work function", "of": {"face": "(2 1 0)", "termination": "S (out of PS), with Ni at 0.32 Å, P (out of PS) at 0.55 Å and PS at 0.69 Å beneath it as cut"}, "method": {"name": "r²SCAN on a slab", "program": "dft", "known_error": "In our r²SCAN tests on four faces of Fe and Ni, work functions were 0.25 to 1.0 eV too low, and Fe's mean surface energy matched measurement; other magnets' are untested."}, "notes": ["The slab was started in the crystal's magnetic order, and no other was tried at the face.", "The surface stress is rough: in our test on one face of a metal, it went from 0.8 to 1.9 N/m with the mesh and the thickness.", "The moments are sizes, for each element's outermost atoms, however deep those lie. Each is within a sphere whose radius is about 0.4 of its atom's shortest bond, so a change in that bond at the face changes the value by that alone.", "The cut isn't flat, but goes round some atoms.", "The cut breaks 11.7 Ni–S (2.35 Å) and 5.8 Ni–P (2.30 Å) bonds per nm², for the two new faces together.", "The slab is bare and stoichiometric. A learned potential (PET-OMat) chose its cut and starting positions, from which r²SCAN relaxed it. A reconstruction may have been missed, and no other thickness was tried.", "The remaining notes are on the crystal's structure and ground state.", "A real form can lie above another if it is made at high pressure or temperature. DFT can also misrank two forms, as r²SCAN puts rutile above anatase, and hcp Co above bcc."], "caution": "The crystal's structure or ground state is in some doubt; see the notes after the results.", "values": {"surface_energy_J_per_m2": 0.78, "work_function_eV": 5.25, "tensile_surface_stress_averaged_over_directions_N_per_m": 1.7, "outer_atoms_move_out_from_slab_middle_A": {"S": -0.05}, "moment_within_spheres_of_topmost_atoms_μB": {"Ni": 0.01}, "their_moment_within_spheres_in_the_crystal_μB": {"Ni": 0.45}}, "structure": {"cell": {"a": 5.54}, "sites": [["Ni", "4a", 0.0056, 0.0056, 0.0056], ["P", "4a", 0.611, 0.611, 0.611], ["S", "4a", 0.3887, 0.3887, 0.3887]], "relaxed_in": "r²SCAN", "starting_structure": "a measured one from the Crystallography Open Database", "slab": {"atoms": 60, "thickness_A": 12.4, "surface_cell": {"a": 5.54, "b": 12.39, "gamma": 90.0}}}, "ground_state": {"method": "r²SCAN", "program": "dft", "energy_above_hull_meV_per_atom": 32, "magnetic_order": "ferromagnetic", "kind_of_order_is_decided_in_this_method": false}, "notes_on_the_results": {"notes": ["The remaining notes are on the crystal's structure and ground state.", "The crystal lies 32 meV per atom above another structure of this formula, one built by analogy with a form of PdPS, in space group Pbcn.", "The magnetic order is undecided, since the lowest states are too close to rank with confidence. DFT often gives a metal weak moments that the real one lacks, so this one's may not be real."]}, "run_times": {"this_property": ["The learned potential PET-OMat, first guess at the structure, which DFT may not use (12 atoms): 7 s on 4 vCPUs (Intel Xeon).", "The learned potential PET-OMat, screening and relaxations of candidate slabs, 3 runs (at most 96 atoms): from 44 s (1 face) to 2.7 min (8 faces) on 16 vCPUs (AMD EPYC), summing to 4.6 min.", "r²SCAN relaxation in a fixed cell, 4 runs (spin-polarised, cell with vacuum): from 1.8 min (36 atoms, 35 k-points, 5 steps) to 4.3 min (60 atoms, 21 k-points, 6 steps) on 16 vCPUs (AMD EPYC), summing to 14 min.", "r²SCAN single point, 6 runs: from 47 s (24 atoms, 100 k-points, cell with vacuum) to 5.4 min (60 atoms, 50 k-points, spin-polarised, cell with vacuum) on 16 vCPUs (AMD EPYC), summing to 15 min.", "r²SCAN single point (12 atoms, 1,200 k-points): 60 s on 4 vCPUs (AMD EPYC).", "Together these used 9.1 vCPU-hours.", "These runs were for 3 cuts of its faces together."]}}